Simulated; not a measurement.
{"material": "amorphous Ge₁₅S₈₅", "nominal_atomic_percent": {"Ge": 15.0, "S": 85.0}, "how_its_cells_were_made": "A learned potential (a NEP) cooled 6 melts of about 100 atoms (starting temperature 1200 K) at 0.7 K/ps, under 0.3 GPa, and another, PET-MAD, annealed them. VASP, in r²SCAN+rVV10 without spin, then relaxed each glass's atoms and volume at 0 K. The melts were cooled under a load, which was chosen to bring six trial glasses near their measured densities. So fast a quench leaves more disorder than a real glass has, and the composition may really crystallise or unmix.", "cell": "Number 2 of 6. One cell's values scatter about the glass's.", "atoms_in_the_cell": {"Ge": 15, "S": 85}, "structure": {"method": "A learned potential's quench, last relaxed in r²SCAN+rVV10 by our DFT code.", "cubic_cell_side_angstrom": 14.061, "positions_angstrom": {"Ge": [[7.98, 10.45, 13.62], [8.46, 5.71, 5.8], [8.58, 8.55, 7.79], [7.06, 13.48, 6.94], [4.28, 0.18, 6.52], [11.24, 11.09, 8.13], [10.36, 0.07, 6.7], [4.93, 13.62, 0.64], [4.41, 10.8, 13.09], [2.24, 9.45, 10.87], [13.16, 10.44, 10.22], [9.95, 2.61, 4.33], [13.84, 2.19, 9.55], [4.52, 2.06, 2.13], [13.73, 0.67, 12.86]], "S": [[6.39, 10.26, 5.69], [0.39, 4.45, 5.92], [13.62, 4.78, 7.83], [4.05, 9.39, 9.54], [9.09, 7.53, 9.74], [13.11, 9.69, 4.38], [9.9, 7.12, 13.05], [6.14, 0.52, 2.24], [7.75, 11.76, 5.61], [4.35, 2.63, 8.48], [1.91, 7.38, 8.43], [5.16, 4.25, 12.18], [8.77, 0.01, 8.29], [1.16, 11.31, 10.33], [11.92, 3.05, 10.28], [12.9, 10.29, 2.44], [12.44, 5.32, 2.32], [11.35, 10.81, 12.94], [6.16, 7.25, 4.1], [0.23, 2.3, 0.26], [1.86, 3.68, 2.97], [8.58, 5.53, 13.3], [8.47, 4.31, 10.23], [7.76, 9.08, 1.34], [5.39, 4.77, 6.05], [0.31, 13.14, 1.72], [9.3, 4.02, 12.1], [5.23, 12.91, 8.07], [1.27, 6.37, 13.51], [3.99, 12.66, 11.88], [13.55, 0.97, 7.66], [12.58, 12.34, 2.33], [10.63, 7.64, 0.83], [12.56, 6.96, 1.05], [11.39, 1.95, 1.46], [2.91, 5.56, 0.38], [9.1, 10.62, 8.42], [9.52, 10.59, 11.98], [8.49, 12.42, 0.55], [6.86, 5.44, 7.37], [7.46, 5.75, 3.76], [12.0, 2.15, 3.46], [0.05, 6.26, 5.05], [0.46, 12.8, 13.74], [3.85, 7.38, 9.03], [1.15, 11.33, 6.33], [5.7, 13.6, 12.58], [12.65, 9.37, 8.29], [3.46, 2.81, 3.96], [2.71, 9.36, 13.05], [1.03, 9.81, 4.97], [0.84, 0.83, 10.97], [0.98, 4.05, 9.11], [4.51, 6.37, 5.24], [2.4, 5.58, 2.39], [6.43, 9.13, 7.43], [4.54, 11.48, 1.14], [9.4, 1.49, 1.56], [13.16, 3.85, 13.58], [3.18, 0.95, 0.74], [6.24, 3.34, 13.67], [8.08, 11.98, 2.53], [1.39, 13.09, 5.3], [6.15, 1.11, 5.76], [5.45, 3.97, 1.4], [9.94, 4.03, 6.05], [3.64, 2.97, 11.65], [11.88, 12.22, 9.94], [11.47, 0.77, 12.66], [3.37, 13.2, 4.74], [8.94, 10.13, 2.67], [4.54, 1.7, 10.3], [11.79, 1.78, 7.01], [11.51, 12.27, 6.25], [9.28, 0.51, 4.82], [8.66, 3.14, 2.58], [9.63, 7.62, 6.07], [9.72, 5.63, 9.25], [12.53, 9.35, 12.12], [1.01, 7.63, 10.31], [0.37, 4.92, 12.37], [2.85, 1.65, 7.45], [11.07, 1.23, 10.7], [12.23, 6.11, 4.19], [6.28, 9.87, 12.29]]}}, "density": {"method": "The volume that VASP's r²SCAN+rVV10 gave after the learned potential's quench.", "known_error": "It was about 4% under the measured density in 32 chalcogenide glasses and films.", "g_per_cm3": 2.28}, "thermal_conductivity": {"method": "Calculated by the harmonic theory of Allen and Feldman, in r²SCAN+rVV10 without spin, by our plane-wave PAW DFT code. That relaxed the cell's atoms again at its volume, to 0.003 eV/Å, and found its force constants by perturbation theory, at 300 eV and Γ. They were interpolated to 4×4×4 wavevectors, with the long-ranged forces of the Born charges. A mode's diffusivity sums its couplings to the others by the heat flux, and we gave that sum's delta function a Gaussian's standard deviation of 0.65 meV, which is four spacings of the lower half of the modes. The modes have Bose–Einstein statistics, and the structure is frozen at every temperature. Anharmonicity, the long free paths of sound waves, any electrons' heat and a film's interfaces are left out.", "known_error": "It usually reads low, and it failed its check on changes. For about 35 chalcogenide glasses and films at room temperature, it gave a median of about 0.75 of the measured value, and 0.6 to 1.15 for eight in ten. Most bulk selenides read about 0.7, as did Ge₂Sb₂Te₅, the best-measured film, while one laboratory's films and two Te-rich glasses mostly read high. It followed the changes among bulk Ge–Ga–Se glasses, but among like tellurides it did worse than assuming none. Other temperatures are unchecked, and many such glasses soften or crystallise below 600 K.", "at_300_k_w_per_m_k": 0.17, "along_x_y_and_z_at_300_k_w_per_m_k": [0.164, 0.16, 0.186], "by_temperature_w_per_m_k": {"100 K": 0.143, "150 K": 0.156, "200 K": 0.163, "250 K": 0.167, "300 K": 0.17, "400 K": 0.173, "500 K": 0.174, "600 K": 0.175}}, "dielectric_response": {"method": "Perturbation theory in r²SCAN+rVV10 by our DFT code, on one shifted k-point, with the ions' part from the harmonic modes at Γ. One soft mode can dominate that part in a cell.", "known_error": "These weren't checked against measurements, and defect levels in a quenched cell's gap can inflate them. In 99 chalcogenide cells the electronic constant was a median 6% above that of a method in VASP, and the static one 9%.", "electronic_dielectric_constant": 4.43, "static_dielectric_constant": 5.3, "mean_born_charges_e": {"Ge": 2.43, "S": -0.43}}, "run_times": ["r²SCAN+rVV10 relaxation, perturbation theory with a field and Allen–Feldman sums in our DFT code (100 atoms): 558 s on 16 vCPUs (AMD EPYC)."]}